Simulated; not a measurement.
{"formula": "Tl4PbCdO8", "space_group": "R3m", "property": "relaxed structure and formation energy", "method": {"name": "r²SCAN", "program": "dft", "known_error": "On oxides and halides in our tests, it missed measured formation enthalpies by 0.07 eV per atom and volumes by 1% on average. Its competing phases and elements may have used any of our builds. Put on one zero, their energies agreed within 0.13 meV per atom in nine of ten, but about one magnetic run in fifty ended in another state."}, "notes": ["A learned potential took the relaxation's first steps, and DFT finished it. No distortion of lower symmetry was looked for, except any that an order of spins or orbitals brings, so the crystal may be unstable against one.", "The values with spin–orbit coupling rest on a further run, with no atom moved. All the others leave it out. In our tests on four compounds of Pb, formation energies lay 0.12 eV per atom below measured enthalpies on average without the coupling, and 0.03 below with it.", "The hull is built from a list of measured and predicted phases of these elements, in the same method. Most of those were relaxed by a learned potential and then loosely by DFT, which in a few left the potential's cell as it was.", "Without spin–orbit coupling, which lowers free atoms of Tl, Pb, Bi and Po, the cohesive energy is too high.", "A label such as Tl1 counts that element's sites, in the structure's order.", "The formation energy is relative to hcp Tl, fcc Pb, hcp Cd and O₂ molecules.", "Our list of phases has no other structure of this formula, so none was compared."], "caution": "Some of these results are doubtful; see the notes after them.", "values": {"formation_energy_eV_per_atom": -0.855, "energy_above_hull_meV_per_atom": 62, "cohesive_energy_eV_per_atom": 3.35, "band_gap_eV": 0.0, "states_at_fermi_level_per_eV_per_atom": 0.05, "unenhanced_sommerfeld_coefficient_mJ_per_K2_per_mol_of_atoms": 0.11, "density_g_per_cm3": 9.36, "volume_Å3_per_atom": 16.02, "magnetic_order": "none", "formation_energy_with_spin_orbit_eV_per_atom": -0.806, "band_gap_with_spin_orbit_eV": 0.0, "states_at_fermi_level_with_spin_orbit_per_eV_per_atom": 0.05, "dimensions_of_bonding": 3, "is_polar": true, "nearest_neighbours_Å": {"Pb–O": 2.22, "Cd–O": 2.25, "Tl–O": 2.27}, "neighbours": {"Tl1": "4 O (1 at 2.33 and 3 at 2.35 Å) [TlO₄ tetrahedron]", "Tl2": "6 O at 2.27 to 2.34 Å [TlO₆ octahedron, angles 80 to 99°]", "Pb": "6 O (3 at 2.22 and 3 at 2.25 Å) [PbO₆ octahedron, angles 84 to 95°]", "Cd": "4 O (1 at 2.25 and 3 at 2.28 Å) [CdO₄ tetrahedron]", "O1": "1 Cd at 2.25 Å and 3 Tl at 2.29 Å", "O2": "4 Tl (3 at 2.27 and 1 at 2.33 Å)", "O3": "1 Pb at 2.22 Å and 3 Tl (2 at 2.30 and 1 at 2.35 Å)", "O4": "1 Pb at 2.25 Å, 1 Cd at 2.28 Å and 2 Tl at 2.34 Å"}, "shortest_distances_of_other_pairs_Å": {"Tl–Pb": 3.41, "Tl–Tl": 3.41, "Tl–Cd": 3.95, "Pb–Cd": 3.99}, "lowest_mixture_of_other_formulas": [{"formula": "Tl2O3", "space_group": "Ia-3", "share_of_atoms": 0.714, "formation_energy_eV_per_atom": -0.783, "structure_is_from": "the Materials Project"}, {"formula": "CdO", "space_group": "Fm-3m", "share_of_atoms": 0.143, "formation_energy_eV_per_atom": -1.257, "structure_is_from": "the Materials Project"}, {"formula": "PbO", "space_group": "P4/nmm", "share_of_atoms": 0.143, "formation_energy_eV_per_atom": -1.248, "structure_is_from": "the Materials Project"}], "energy_above_that_mixture_meV_per_atom": 62}, "structure": {"cell": {"a": 6.826, "c": 16.681}, "sites": [["Tl", "3a", 0, 0, 0], ["Tl", "9b", 0.1666, 0.8334, 0.4595], ["Pb", "3a", 0, 0, 0.626], ["Cd", "3a", 0, 0, 0.254], ["O", "3a", 0, 0, 0.389], ["O", "3a", 0, 0, 0.8601], ["O", "9b", 0.1444, 0.8556, 0.7106], ["O", "9b", 0.1829, 0.8171, 0.2096]], "relaxed_in": "r²SCAN", "before_relaxation": {"source": "a calculated one from the Alexandria database", "space_group": "R3m", "cell": {"a": 6.916, "c": 16.934}, "sites": [["Tl", "3a", 0, 0, 0], ["Tl", "9b", 0.1664, 0.8336, 0.4595], ["Pb", "3a", 0, 0, 0.6258], ["Cd", "3a", 0, 0, 0.2536], ["O", "3a", 0, 0, 0.3887], ["O", "3a", 0, 0, 0.8612], ["O", "9b", 0.1466, 0.8534, 0.7108], ["O", "9b", 0.1825, 0.8175, 0.2089]]}}, "notes_on_the_results": {"notes": ["The states at the Fermi level are averaged over about 0.1 eV. Its bands overlap so little that this average may be what gives it most of them, so they and the Sommerfeld coefficient are only rough.", "Through its 4 O, Tl1 shares corners with 9 Tl (Tl–O–Tl 119 to 120°) and 3 Pb. Through its 6 O, Tl2 shares edges with 4 Tl and 2 Pb, and corners with 3 Tl (Tl–O–Tl 119 to 120°) and 3 Cd. Through its 6 O, Pb shares edges with 6 Tl, and corners with 3 Tl and 3 Cd. Through its 4 O, Cd shares corners with 9 Tl and 3 Pb.", "No lower state came from starting with parallel spins.", "Any gap is under 0.05 eV, as the valence and conduction bands touch or nearly do. They are at most 0.02 eV apart.", "With spin–orbit coupling any gap is at most 0.01 eV.", "Its bands, in r²SCAN, touch or overlap only slightly, and that functional can close a real gap."]}, "run_times": {"relaxation_and_ground_state": ["The learned potential PET-MAD, first guess at the structure, which DFT may not use (14 atoms): 9 s on 4 vCPUs (AMD EPYC).", "r²SCAN single point, 5 runs (14 atoms): from 15 s (108 k-points, light settings) to 43 s (432 k-points) on 4 vCPUs (Intel Xeon), summing to 2.5 min.", "r²SCAN relaxation (14 atoms, 6×6×6 k-mesh, 6 steps): 15 s on 16 vCPUs (Intel Xeon).", "r²SCAN single point with band energies, 2 runs (14 atoms, 6×6×6 k-mesh): 7 s (bands at 112 k-points) and 38 s (bands at 363 k-points) on 16 vCPUs.", "r²SCAN single point with band energies, 2 runs (14 atoms, 6×6×6 k-mesh): 41 s (bands at 15 k-points) and 57 s (bands at 26 k-points) on 4 vCPUs (Intel Xeon).", "r²SCAN single point with density of states (14 atoms, 108 k-points, 864-point k-mesh for the density of states): 18 s on 16 vCPUs (Intel Xeon).", "r²SCAN+SOC single point with density of states (14 atoms, 108 k-points, 864-point k-mesh for the density of states): 2.8 min on 16 vCPUs (Intel Xeon).", "r²SCAN+SOC single point with band energies (14 atoms, 108 k-points, bands at 9 k-points): 18 s on 16 vCPUs (Intel Xeon).", "Together these used 88 vCPU-minutes."]}}